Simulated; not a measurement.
{"formula": "Ni3V2O8", "space_group": "Cmce", "property": "formation and cohesive energy", "units": {"formation energy": "eV per atom", "cohesive energy": "eV per atom"}, "notes": ["The measured volume is a single paper's, mostly at room temperature, and other papers' can differ from it by 1 or 2%.", "These energies are for 0 K, without zero-point motion, and without spin–orbit coupling unless their method names it.", "The starting structure is a measured one from the Crystallography Open Database, with 26 atoms in the primitive cell.", "The ground states with a U are in r²SCAN+U (U = 2.4 eV on Ni and 1 eV on V) and PBE+U (U = 6.2 eV on Ni and 2.4 eV on V).", "Each ground state has the lowest of a few collinear magnetic orders, which needn't be the real crystal's.", "A method without structure_from relaxed the crystal itself. Its time sums all of its runs on this crystal, with any search of magnetic orders. A method with structure_from starts from that ground state, whose runs its time leaves out, and so does one with relaxed_again_from, which then relaxes the crystal by its own method. Runs on elements and free atoms, which many crystals share, are mostly left out too. Machines differ, so like runs' times can differ severalfold. K-points are counted before symmetry."], "notes_on_several_methods": [{"methods": ["B3LYP", "HSE06", "HSE06+D3", "HSEsol", "PBE0", "r²SCAN0", "r²SCANh"], "note": "Elemental Ni's magnetic order and energy are in doubt, since its d orbitals have several states. In our tests in HSE06, a ferromagnet of lower symmetry lay 0.05 eV per atom below the cubic one that was compared."}], "calculated": {"the local density approximation": [{"method": "LDA", "program": "our DFT code", "notes": ["Its PAW files were made for PBE, and in tests two programs' LDA formation energies typically differed by 0.01 eV per atom, and by 0.02 in oxides."], "values": {"formation energy": -1.82}, "volume_above_measured_percent": -7.9, "magnetic_order": "antiferromagnetic", "vCPU_hours": 2.3, "longest_run": "Our DFT code, LDA single point with band energies (26 atoms, 168 k-points, bands at 275 k-points, spin-polarised): 2.2 min on 16 vCPUs (Intel Xeon)"}], "GGAs": [{"method": "BLYP", "program": "our DFT code", "values": {"formation energy": -1.745}, "volume_above_measured_percent": 4.8, "magnetic_order": "ferrimagnetic, undecided", "vCPU_hours": 2.0, "longest_run": "Our DFT code, BLYP single point (52 atoms, 24 k-points, spin-polarised, light settings): 43 s on 16 vCPUs (Intel Xeon)"}, {"method": "PBE", "program": "our DFT code", "values": {"formation energy": -1.604}, "volume_above_measured_percent": 0.9, "magnetic_order": "ferrimagnetic, undecided", "vCPU_hours": 1.8, "longest_run": "Our DFT code, PBE single point with band energies (26 atoms, 160 k-points, bands at 10 k-points, spin-polarised): 46 s on 16 vCPUs (AMD EPYC)"}, {"method": "PBEsol", "program": "our DFT code", "values": {"formation energy": -1.627}, "volume_above_measured_percent": -4.0, "magnetic_order": "antiferromagnetic, undecided", "vCPU_hours": 3.0, "longest_run": "Our DFT code, PBEsol single point with band energies (26 atoms, 144 k-points, bands at 276 k-points, spin-polarised): 2.5 min on 16 vCPUs (Intel Xeon)"}, {"method": "revPBE", "program": "our DFT code", "values": {"formation energy": -1.486}, "volume_above_measured_percent": 3.7, "magnetic_order": "ferrimagnetic, undecided", "vCPU_hours": 1.9, "longest_run": "Our DFT code, revPBE single point (26 atoms, 192 k-points, spin-polarised): 49 s on 16 vCPUs (Intel Xeon)"}, {"method": "RPBE", "program": "our DFT code", "values": {"formation energy": -1.486}, "volume_above_measured_percent": 4.8, "magnetic_order": "ferrimagnetic, undecided", "vCPU_hours": 2.2, "longest_run": "Our DFT code, RPBE single point (26 atoms, 144 k-points, spin-polarised): 68 s on 16 vCPUs (AMD EPYC)"}], "GGAs with dispersion forces": [{"method": "BEEF-vdW", "program": "VASP 6.6.1", "values": {"formation energy": -1.627}, "volume_above_measured_percent": 3.3, "magnetic_order": "ferrimagnetic, undecided"}, {"method": "optB86b-vdW", "program": "VASP 6.6.1", "values": {"formation energy": -1.735}, "volume_above_measured_percent": -1.9, "magnetic_order": "antiferromagnetic, undecided"}, {"method": "optB88-vdW", "program": "VASP 6.6.1", "values": {"formation energy": -1.829}, "volume_above_measured_percent": -0.4, "magnetic_order": "antiferromagnetic, undecided"}, {"method": "PBE+D3", "program": "our DFT code", "caution": "Some of these results are doubtful; see the notes after them.", "values": {"formation energy": -1.594}, "volume_above_measured_percent": -1.3, "magnetic_order": "antiferromagnetic, undecided", "vCPU_hours": 1.6, "longest_run": "Our DFT code, PBE+D3 single point with band energies (26 atoms, 144 k-points, bands at 276 k-points, spin-polarised): 42 s on 16 vCPUs (AMD EPYC)", "notes_on_the_results": {"notes": ["D3's coefficients change steeply with this crystal's size, which may have given it a false cell, energy, modulus or magnetic order."]}}, {"method": "rev-vdW-DF2", "program": "VASP 6.6.1", "values": {"formation energy": -1.725}, "volume_above_measured_percent": -1.6, "magnetic_order": "antiferromagnetic, undecided"}, {"method": "revPBE+D3", "program": "our DFT code", "caution": "Some of these results are doubtful; see the notes after them.", "values": {"formation energy": -1.471}, "volume_above_measured_percent": -0.9, "magnetic_order": "antiferromagnetic, undecided", "vCPU_hours": 2.3, "longest_run": "Our DFT code, revPBE+D3 single point with band energies (26 atoms, 144 k-points, bands at 179 k-points, spin-polarised): 2.1 min on 16 vCPUs (AMD EPYC)", "notes_on_the_results": {"notes": ["D3's coefficients change steeply with this crystal's size, which may have given it a false cell, energy, modulus or magnetic order."]}}, {"method": "rVV10", "program": "VASP 6.6.1", "values": {"formation energy": -1.801}, "volume_above_measured_percent": 1.7, "magnetic_order": "antiferromagnetic, undecided"}, {"method": "vdW-DF-cx", "program": "VASP 6.6.1", "values": {"formation energy": -1.666}, "volume_above_measured_percent": -3.1, "magnetic_order": "antiferromagnetic, undecided"}, {"method": "vdW-DF2", "program": "VASP 6.6.1", "values": {"formation energy": -1.941}, "volume_above_measured_percent": 7.2, "magnetic_order": "antiferromagnetic, undecided"}, {"method": "vdW-DF3-opt2", "program": "VASP 6.6.1", "values": {"formation energy": -1.754}, "volume_above_measured_percent": -2.1, "magnetic_order": "antiferromagnetic, undecided"}], "meta-GGAs": [{"method": "LAK", "program": "VASP 6.6.1", "values": {"formation energy": -2.132}, "volume_above_measured_percent": 2.1, "magnetic_order": "ferrimagnetic, undecided", "notes_on_the_results": {"notes": ["Its formation energy is from ferromagnetic fcc Ni (space group Fm-3m), bcc V (space group Im-3m, antiferromagnetic in LAK, unlike the real metal) and O₂ molecules."]}}, {"method": "MS2", "program": "VASP 6.6.1", "values": {"formation energy": -1.859}, "volume_above_measured_percent": -1.7, "magnetic_order": "antiferromagnetic, undecided"}, {"method": "r²SCAN", "program": "our DFT code", "values": {"formation energy": -1.971, "cohesive energy": 5.51}, "volume_above_measured_percent": -1.6, "magnetic_order": "ferrimagnetic, undecided", "vCPU_hours": 1.4, "H100_GPU_hours": 0.0018, "longest_run": "Our DFT code, r²SCAN single point (26 atoms, 160 k-points, spin-polarised): 1.7 min on 4 vCPUs (Intel Xeon 6975P-C)"}, {"method": "r²SCAN", "program": "VASP 6.6.1", "values": {"formation energy": -1.984, "cohesive energy": 5.49}, "volume_above_measured_percent": -1.5, "magnetic_order": "ferrimagnetic, undecided"}, {"method": "r²SCAN+D3", "program": "our DFT code", "values": {"formation energy": -1.967}, "volume_above_measured_percent": -2.5, "magnetic_order": "ferrimagnetic, undecided", "vCPU_hours": 2.2, "longest_run": "Our DFT code, r²SCAN+D3 relaxation (26 atoms, 160 k-points, spin-polarised, 5 steps): 2.6 min on 16 vCPUs (AMD EPYC)"}, {"method": "r²SCAN+rVV10", "program": "our DFT code", "values": {"formation energy": -2.008, "cohesive energy": 5.65}, "volume_above_measured_percent": -2.7, "magnetic_order": "ferrimagnetic, undecided", "vCPU_hours": 2.1, "longest_run": "Our DFT code, r²SCAN+rVV10 relaxation (26 atoms, 160 k-points, spin-polarised, 5 steps): 73 s on 16 vCPUs (Intel Xeon)"}], "functionals with a Hubbard U": [{"method": "PBE+U", "program": "our DFT code", "is_fitted_to_such_measurements": true, "notes": ["The reference energies of O₂, F₂, Cl₂ and each metal with a U, and most values of U, were fitted to measured formation enthalpies, which may have included this crystal's."], "values": {"formation energy": -1.879}, "volume_above_measured_percent": 5.0, "magnetic_order": "ferrimagnetic, undecided", "vCPU_hours": 1.3, "longest_run": "Our DFT code, PBE+U single point (52 atoms, 12 k-points, spin-polarised, light settings): 43 s on 4 vCPUs (AMD EPYC)"}, {"method": "r²SCAN+U", "program": "our DFT code", "is_fitted_to_such_measurements": true, "notes": ["The reference energies of O₂, F₂, Cl₂ and each metal with a U, and most values of U, were fitted to measured formation enthalpies, which may have included this crystal's."], "values": {"formation energy": -1.895}, "volume_above_measured_percent": -0.1, "magnetic_order": "ferrimagnetic, undecided", "vCPU_hours": 1.4, "longest_run": "Our DFT code, r²SCAN+U single point (26 atoms, 160 k-points, spin-polarised): 3.4 min on 4 vCPUs (Intel Xeon Platinum 8175M)"}], "hybrid functionals": [{"method": "B3LYP", "program": "our DFT code", "values": {}, "volume_above_measured_percent": 2.7, "magnetic_order": "ferrimagnetic, undecided", "vCPU_hours": 12, "H100_GPU_hours": 0.00082, "longest_run": "Our DFT code, B3LYP relaxation (26 atoms, 32 k-points, spin-polarised, 6 steps): 13 min on 16 vCPUs (Intel Xeon)"}, {"method": "HSE06", "program": "our DFT code", "values": {"formation energy": -2.034}, "volume_above_measured_percent": -0.2, "magnetic_order": "ferrimagnetic, undecided", "vCPU_hours": 8.1, "H100_GPU_hours": 0.00082, "longest_run": "Our DFT code, HSE06 single point (26 atoms, 32 k-points, spin-polarised): 7.5 min on 16 vCPUs (AMD EPYC)", "notes_on_the_results": {"notes": ["Its formation energy is from fcc Ni (space group Fm-3m, antiferromagnetic in the lowest state that our search found in HSE06, unlike the real metal), bcc V (space group Im-3m, ferromagnetic in the lowest state that our search found in HSE06, unlike the real metal; the moments lower it by about 35 meV per atom) and O₂ molecules."]}}, {"method": "HSE06+D3", "program": "our DFT code", "caution": "Some of these results are doubtful; see the notes after them.", "values": {"formation energy": -1.987}, "volume_above_measured_percent": -2.4, "magnetic_order": "ferrimagnetic, undecided", "vCPU_hours": 11, "longest_run": "Our DFT code, HSE06+D3 single point (26 atoms, 32 k-points, spin-polarised): 12 min on 16 vCPUs (Intel Xeon)", "notes_on_the_results": {"notes": ["Its formation energy is from ferromagnetic fcc Ni (space group Fm-3m), bcc V (space group Im-3m, ferromagnetic in the lowest state that our search found in HSE06+D3, unlike the real metal; the moments lower it by about 35 meV per atom) and O₂ molecules.", "D3's coefficients change steeply with this crystal's size, which may have given it a false cell, energy, modulus or magnetic order."]}}, {"method": "HSEsol", "program": "our DFT code", "values": {"formation energy": -2.057}, "volume_above_measured_percent": -3.5, "magnetic_order": "ferrimagnetic, undecided", "vCPU_hours": 22, "H100_GPU_hours": 0.00082, "longest_run": "Our DFT code, HSEsol relaxation (26 atoms, 32 k-points, spin-polarised, 7 steps): 17 min on 16 vCPUs (AMD EPYC)", "notes_on_the_results": {"notes": ["Its formation energy is from ferromagnetic fcc Ni (space group Fm-3m), bcc V (space group Im-3m, ferromagnetic in the lowest state that our search found in HSEsol, unlike the real metal) and O₂ molecules."]}}, {"method": "PBE0", "program": "our DFT code", "values": {}, "volume_above_measured_percent": -0.3, "magnetic_order": "ferrimagnetic, undecided", "vCPU_hours": 7.1, "H100_GPU_hours": 0.00082, "longest_run": "Our DFT code, PBE0 relaxation (26 atoms, 32 k-points, spin-polarised, 6 steps): 4.1 min on 16 vCPUs (AMD EPYC)", "notes_on_the_results": {"notes": ["Its formation energy is from fcc Ni (space group Fm-3m, antiferromagnetic in the lowest state that our search found in PBE0, unlike the real metal), bcc V (space group Im-3m) and O₂ molecules."]}}, {"method": "r²SCAN0", "program": "our DFT code", "values": {}, "volume_above_measured_percent": -1.8, "magnetic_order": "ferrimagnetic, undecided", "vCPU_hours": 11, "H100_GPU_hours": 0.00082, "longest_run": "Our DFT code, r²SCAN0 relaxation (26 atoms, 32 k-points, spin-polarised, 6 steps): 9.8 min on 16 vCPUs (Intel Xeon)", "notes_on_the_results": {"notes": ["Its formation energy is from fcc Ni (space group Fm-3m, antiferromagnetic in the lowest state that our search found in r²SCAN0, unlike the real metal), bcc V (space group Im-3m) and O₂ molecules."]}}, {"method": "r²SCANh", "program": "our DFT code", "values": {}, "volume_above_measured_percent": -1.6, "magnetic_order": "ferrimagnetic, undecided", "vCPU_hours": 7.6, "H100_GPU_hours": 0.00082, "longest_run": "Our DFT code, r²SCANh single point (26 atoms, 32 k-points, spin-polarised): 5.5 min on 16 vCPUs (Intel Xeon)"}]}, "without_a_value": [{"methods": ["AM05 in VASP"], "why": "It ran, and gave no value of this that we count. Its report says: Elemental O couldn't be calculated in AM05, so there is no formation energy."}, {"methods": ["SCAN in VASP"], "why": "Our set-up doesn't run it."}, {"methods": ["revTPSS in VASP"], "why": "It gave no result. It was stopped before it finished."}, {"methods": ["OFR2 in VASP"], "why": "Our set-up doesn't run it."}]}